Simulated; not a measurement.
{"formula": "Ba2Mg2GeSi", "space_group": "P4mm", "property": "plasma frequency and Fermi velocity", "method": {"name": "r²SCAN", "program": "The DFT code and BoltzTraP2 26.3.1", "known_error": "In our tests on 28 metals, its plasma frequencies missed the measured ones by 13% in the median and were mostly too high, most of all in the magnets Fe and FeSn, at 1.7 and 2.6 times the measured."}, "notes": ["BoltzTraP2 interpolated the bands from 1920 irreducible k-points. The sums over the Fermi surface are at 300 K, without spin–orbit coupling. The plasma frequency is Drude's, unscreened. All electrons are taken to have one mean free path λ, which isn't calculated. Correlations that make electrons heavier are left out."], "caution": "Some of these results are doubtful; see the notes after them.", "values": {"plasma_frequency_eV": 1.19, "rms_fermi_velocity_1e5_m_per_s": 4.37, "resistivity_times_mean_free_path_1e-16_ohm_m2": 160, "lowest_plasma_frequency_eV": 0.77, "highest_plasma_frequency_eV": 1.35, "resistivity_times_mean_free_path_along_best_axis_1e-16_ohm_m2": 131, "resistivity_times_mean_free_path_along_worst_axis_1e-16_ohm_m2": 285}, "structure": {"cell": {"a": 4.662, "c": 7.882}, "sites": [["Ba", "1a", 0, 0, 0], ["Ba", "1b", 0.5, 0.5, 0.3241], ["Mg", "2c", 0.5, 0, 0.6631], ["Ge", "1a", 0, 0, 0.4568], ["Si", "1b", 0.5, 0.5, 0.8641]], "relaxed_in": "r²SCAN", "starting_structure": "a calculated one from the Open Quantum Materials Database"}, "ground_state": {"method": "r²SCAN", "program": "dft", "energy_above_hull_meV_per_atom": 0, "magnetic_order": "none"}, "notes_on_the_results": {"notes": ["The plasma frequency is 1.35 eV in the ab plane and 0.77 along c, with a root mean square of 1.19. On their own k-mesh, these sums have 0.081 states per eV and atom at the Fermi level.", "The resistivity times λ is 131 × 10⁻¹⁶ Ω m² in the ab plane and 285 along c, with a harmonic mean of 160.", "In this method it has few carriers, whose number rests on a slight overlap of the bands, so these figures are only rough."]}, "run_times": {"this_property": ["r²SCAN single point with band energies, 2 runs (6 atoms, 294 k-points): 15 s (bands at 50 k-points) and 22 s (bands at 126 k-points) on 4 vCPUs (AMD EPYC).", "r²SCAN single point with band energies, 7 runs (6 atoms, 294 k-points): from 11 s (bands at 320 k-points) to 49 s (bands at 1,920 k-points) on 16 vCPUs (AMD EPYC), summing to 2.2 min.", "BoltzTraP2, band interpolation and Boltzmann transport, 5 runs (6 atoms, 4 bands): from 2 s (50 irreducible k-points) to 26 s (1,920 irreducible k-points) on 4 vCPUs (Intel Xeon), summing to 38 s.", "Together these used 40 vCPU-minutes."]}}